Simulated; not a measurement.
{"formula": "Ca2MnPt4Si3", "space_group": "P-4m2", "property": "electric field gradients and quadrupole couplings", "method": {"name": "r²SCAN", "program": "dft", "known_error": "These runs use the DFT code's usual PAW data, as the ground state did."}, "notes": ["The gradients are for atoms at rest. Vzz is the tensor's principal value of largest size. A coupling is the size of eQVzz/h, for the isotope's tabulated quadrupole moment Q (Stone, IAEA, INDC(NDS)-0833, 2021). A site's number counts its element's sites in the structure's order.", "Spin–orbit coupling is left out, which can move the gradients at and beside Pt. In our tests it moved some heavy elements' by next to nothing, and Bi's in Bi₂Se₃ by over half.", "The gradients are those of the magnetic state, whose order, uneven filling of the orbitals or slight distortion can give a site a gradient or an asymmetry that the structure's symmetry forbids. Where it makes a site's atoms differ, the largest is given. An NQR line leaves out the hyperfine field of that order, which would split it.", "The remaining notes are on the crystal's structure and ground state.", "r²SCAN can give a metal moments that are too large, or that the real one lacks, and can choose the wrong order."], "caution": "Some of these results are doubtful; see the notes after them.", "structure": {"cell": {"a": 4.209, "c": 10.006}, "sites": [["Ca", "2g", 0, 0.5, 0.2509], ["Mn", "1a", 0, 0, 0], ["Pt", "1c", 0.5, 0.5, 0.5], ["Pt", "1d", 0, 0, 0.5], ["Pt", "2g", 0, 0.5, 0.8633], ["Si", "1b", 0.5, 0.5, 0], ["Si", "2g", 0, 0.5, 0.628]], "relaxed_in": "r²SCAN", "starting_structure": "a calculated one from the Alexandria database"}, "values": {"sites": {"Ca": {"Vzz_1e21_V_per_m2": 1.16, "asymmetry": 0.11, "isotope": "43Ca", "quadrupole_coupling_size_MHz": 1.14, "highest_NQR_line_MHz": 0.245}, "Mn": {"Vzz_1e21_V_per_m2": 2.99, "asymmetry": 0.0, "isotope": "55Mn", "quadrupole_coupling_size_MHz": 23.8, "highest_NQR_line_MHz": 7.15}, "Pt1": {"Vzz_1e21_V_per_m2": 6.67, "asymmetry": 0.0, "Vzz_axis": "along c"}, "Pt2": {"Vzz_1e21_V_per_m2": 7.09, "asymmetry": 0.0, "Vzz_axis": "along c"}, "Pt3": {"Vzz_1e21_V_per_m2": 26.2, "asymmetry": 0.36, "Vzz_axis": "at right angles to c"}, "Si1": {"Vzz_1e21_V_per_m2": -0.14, "asymmetry": 0.0}, "Si2": {"Vzz_1e21_V_per_m2": -1.84, "asymmetry": 0.29}}}, "ground_state": {"method": "r²SCAN", "program": "dft", "energy_above_hull_meV_per_atom": 1, "magnetic_order": "antiferromagnetic"}, "notes_on_the_results": {"notes": ["At Pt1, a coarser mesh of k-points changes the gradient by 6%.", "At Pt2, a coarser mesh of k-points changes the gradient by 7%.", "By Löwdin's projections in the DFT code, Pt1's d orbitals hold 9.01 electrons, and dxy + dx²−y² − (dxz + dyz)/2 − dz² is −0.07, with z along the axis of Vzz; Pt2's d orbitals hold 9.01 electrons, and dxy + dx²−y² − (dxz + dyz)/2 − dz² is −0.06, with z along the axis of Vzz; Pt3's d orbitals hold 9.03 electrons, and dxy + dx²−y² − (dxz + dyz)/2 − dz² is −0.06, with z along the axis of Vzz. These counts move charge from anions to cations, so they compare only between sites with like neighbours, and to about 0.03 electron. A positive imbalance makes Vzz more positive, but uneven p orbitals, which aren't counted, often outweigh it.", "The gradient at Pt1, Pt2 and Pt3 is what is left of large parts that cancel.", "At Ca, Mn, Si1 and Si2, a coarser mesh of k-points may change the gradient by up to a quarter, or by 0.04 × 10²¹ V/m² where it is small.", "We haven't compared a gradient at Pt1, Pt2 and Pt3 with measurement, so the known error doesn't cover it."]}, "run_times": {"this_property": ["r²SCAN single point with electric field gradients (20 atoms, 512 k-points, spin-polarised): 77 s on 16 vCPUs (Intel Xeon).", "r²SCAN single point with electric field gradients on a coarser k-mesh as a check (20 atoms, 243 k-points, spin-polarised): 5.0 min on 4 vCPUs (Intel Xeon).", "r²SCAN single point (20 atoms, 243 k-points, spin-polarised): 62 s on 16 vCPUs (AMD EPYC).", "Together these used 57 vCPU-minutes."]}}